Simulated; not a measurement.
{"material": "amorphous SiO₂/largely crystalline HfO₂ with an oxide layer of 75% Ti and 25% Tb", "family": "dipole layers between amorphous silica and largely crystalline hafnia", "design": {"dopant": "Tb", "codopant": "Ti", "share": 75}, "added_cations_1e14_per_cm2": {"Tb": 1.81, "Ti": 5.44}, "method": "Learned potentials made this structure. NEP89 quenched the two films, and PET-MAD relaxed them, and then, with every mass set to 25 u, melted the middle of the stack at 5000 K, held it at 3200 K for 4.5 ps, cooled it to 1400 K in 9 ps and then to 100 K, and relaxed it. r²SCAN in our DFT code at 500 eV (PAW, Γ point, dipole correction) then relaxed it for up to 12 steps, towards 0.12 eV/Å. Atoms tagged 0 stayed where the potentials put them, and those tagged 2 moved as one body. The undoped stacks' and crystalline oxides' values were calculated beforehand in our DFT code, with the same PAW files. A threshold shift is the vacuum step of a blank, which is the same stack with a layer of HfO₂, less this stack's. The learned potential is poor for open 4f shells, so it melted Y in place of Tb, and only the DFT relaxation tells the two apart. There Tb is trivalent, with its 4f electrons held in the core, so their levels are left out of the gap.", "check_against_measurements": "This method missed its check: for six elements, differences between mean shifts were 0.32 V off, where 0.25 was allowed and predicting no change gives 0.44. That supports a large change's direction, and not its size. The other quantities are unchecked. No measured shift was compared for Tb. Measured with Ti alone, in other stacks: about +0.25 V for 1 nm of its oxide (Maeng et al., Applied Physics Letters 96, 082905, 2010).", "limits": "There is no silicon channel, gate metal or fixed charge, and the layer was put at the interface by hand. The potentials have no explicit long-range electrostatics. PET-MAD's energies favour large dipoles more than r²SCAN's do, so it probably exaggerates differences between layers. The slab's free faces can set its gap. The melt's height is fixed by an assumed volume for each oxide, which the added thickness mostly repeats.", "note": "This is one small glass. Its step scatters from glass to glass by 0.6 to 1.2 V, depending on the layer, so only the mean of many is a prediction. A state's shares are as our DFT code divides it among the atoms, and another division would give other shares.", "caution": "Some of these results are doubtful; see the notes after them.", "zero_of_the_shifts": "The blank only adds HfO₂ to HfO₂, which should shift nothing, yet its vacuum step lies 0.26 ± 0.05 V from that of the stack with no layer, for an unknown cause. So the zero of these shifts is unsure by about that much, and those from the blank were mostly more negative than the measured ones. This layer's mean shift is negative from the blank and positive from the stack with no layer, so the calculation doesn't show which way it moves a threshold.", "threshold_shift_of_all_cells_V": {"mean": -0.127, "standard_error": 0.06, "cells": 128, "mean_from_the_stack_with_no_layer": 0.138}, "r2SCAN": {"vacuum_step_hafnia_less_silica_eV": -0.97, "slab_gap_eV": 3.512, "highest_filled_state_shares": {"O": 0.95, "Si": 0.0, "Hf": 0.03, "Tb": 0.0, "Ti": 0.02}, "lowest_empty_state_shares": {"O": 0.2, "Si": 0.0, "Hf": 0.03, "Tb": 0.01, "Ti": 0.76}, "threshold_shift_V": -0.638, "largest_force_left_eV_per_angstrom": 0.301, "dopants": {"Tb": {"effective_coordination_number": 5.26, "oxygen_bond_angstrom": 2.262, "share_of_its_oxygens_on_Si": 0.55, "share_of_its_oxygens_on_Hf": 0.18}, "Ti": {"effective_coordination_number": 4.12, "oxygen_bond_angstrom": 1.865, "share_of_its_oxygens_on_Si": 0.09, "share_of_its_oxygens_on_Hf": 0.73}}, "Si_O_Si_bridges": 43, "oxygens_on_one_Si": 11, "O_O_bonds": 0}, "structure_from_the_learned_potentials": {"cell_angstrom": [10.5, 10.5, 29.0], "elements": "O O O Si O Si O Si O O O Si Si O Si O Si O O Si O O O Si Si O O O Si Si O Si O Si O Si O Si O Si O O Si O Si O O O O Si O O O O O O O O O O Si O Si O Si O O O O O Si O Hf Hf O Hf O O O O O O Hf O Hf Hf O Hf O Hf O O O O O Hf Hf Hf O O Hf O Hf O O O O Hf Hf O O O Hf O O O Hf O O Hf O O O Hf O O O O O O Hf O Hf O O O Hf O O Hf O O Hf O O O Tb O O O O Ti O Ti O O Ti O O Ti O O O O Ti Ti Tb", "tags": "11101001101000111110100100000011100101010110010010110101001111001000111022211212212212111122111211121212112121212212112221222121211121221212122111111111111111111111111", "positions_angstrom": [[2.595, 5.931, 10.112], [0.196, 2.795, 14.892], [4.464, 0.619, 9.921], [3.048, 6.274, 8.554], [5.746, 6.129, 10.091], [3.704, 4.766, 6.089], [3.866, 1.414, 7.6], [3.07, 0.951, 10.702], [10.13, 6.25, 14.267], [5.513, 8.206, 5.475], [4.463, 4.705, 15.539], [8.765, 9.824, 6.407], [5.03, 0.634, 8.416], [2.208, 0.648, 5.651], [0.592, 7.269, 13.491], [6.165, 8.69, 9.938], [5.654, 7.416, 9.074], [9.238, 5.114, 12.08], [8.444, 1.468, 9.947], [8.962, 6.721, 6.598], [3.151, 6.05, 18.356], [8.94, 5.704, 7.878], [10.147, 10.12, 5.563], [2.796, 6.522, 11.619], [7.987, 1.631, 8.394], [7.657, 6.452, 5.628], [0.04, 3.918, 9.035], [5.44, 9.821, 7.525], [5.764, 9.775, 5.918], [8.961, 4.293, 8.675], [3.276, 0.755, 12.273], [6.621, 8.848, 11.522], [0.378, 1.371, 8.955], [3.611, 1.467, 5.999], [2.461, 5.691, 5.486], [2.824, 5.568, 19.935], [8.666, 0.412, 7.597], [9.07, 1.698, 11.399], [1.766, 6.825, 7.733], [0.787, 10.307, 9.156], [6.324, 6.992, 7.672], [7.993, 4.302, 9.976], [5.674, 6.086, 11.693], [6.371, 1.542, 8.467], [6.106, 6.777, 6.066], [9.451, 0.294, 12.089], [8.414, 3.063, 7.745], [5.112, 5.533, 5.663], [2.051, 10.304, 10.145], [1.471, 6.856, 6.124], [6.005, 7.529, 12.298], [10.178, 9.419, 9.944], [4.819, 0.511, 5.323], [4.144, 5.597, 12.235], [8.879, 8.308, 7.003], [6.568, 4.855, 12.209], [3.632, 4.993, 7.71], [3.628, 3.132, 5.677], [3.13, 8.03, 11.886], [10.5, 2.569, 11.304], [9.634, 9.281, 11.474], [6.258, 10.202, 12.276], [1.202, 9.896, 6.069], [1.726, 8.403, 5.59], [7.994, 4.286, 11.612], [1.096, 9.805, 7.674], [4.09, 7.516, 8.753], [7.354, 10.024, 5.59], [8.12, 2.735, 12.198], [1.522, 6.12, 12.599], [0.777, 2.664, 9.832], [10.402, 6.494, 5.857], [4.141, 9.44, 23.243], [9.398, 9.435, 23.255], [5.288, 0.687, 23.677], [2.737, 8.289, 18.258], [1.487, 4.614, 19.959], [0.362, 2.435, 21.859], [4.946, 9.303, 14.56], [5.613, 5.939, 21.858], [5.284, 4.19, 23.672], [6.763, 7.704, 20.047], [4.137, 5.936, 23.243], [8.144, 2.435, 21.672], [4.258, 3.986, 13.775], [1.479, 0.687, 22.141], [7.033, 4.047, 20.058], [8.052, 0.201, 16.968], [1.536, 8.066, 14.526], [7.703, 5.986, 19.367], [0.364, 9.437, 21.86], [8.139, 5.939, 21.672], [1.029, 9.587, 19.238], [7.76, 1.875, 17.953], [4.605, 2.859, 17.832], [1.474, 7.686, 22.137], [4.612, 4.88, 17.535], [0.98, 0.931, 18.336], [6.672, 9.033, 17.093], [2.848, 0.692, 23.616], [9.642, 9.385, 19.952], [0.041, 7.681, 23.67], [0.262, 6.105, 18.719], [5.283, 7.687, 23.674], [6.27, 5.659, 18.009], [4.209, 8.757, 19.404], [8.102, 0.687, 23.634], [4.459, 2.372, 19.807], [4.138, 2.436, 23.245], [9.43, 8.395, 15.546], [2.887, 5.934, 21.654], [2.41, 3.336, 13.691], [1.475, 4.185, 22.138], [2.893, 9.448, 21.656], [10.115, 0.032, 16.952], [5.619, 9.44, 21.864], [8.692, 2.719, 19.473], [4.089, 4.415, 19.889], [2.844, 4.188, 23.612], [9.396, 2.433, 23.255], [0.359, 5.934, 21.855], [8.091, 9.848, 18.867], [8.098, 7.688, 23.629], [6.729, 4.188, 22.154], [0.041, 4.184, 23.673], [5.113, 0.27, 17.702], [2.891, 2.435, 21.654], [8.861, 4.593, 15.823], [2.845, 7.689, 23.606], [9.994, 1.006, 19.906], [5.985, 9.49, 19.168], [9.36, 4.674, 19.278], [9.393, 5.933, 23.254], [5.942, 0.833, 20.112], [8.098, 4.186, 23.628], [8.148, 9.445, 21.673], [5.733, 0.685, 13.991], [0.045, 0.684, 23.676], [1.83, 7.131, 19.91], [6.733, 0.688, 22.158], [1.332, 0.15, 14.625], [5.618, 2.437, 21.865], [6.728, 7.688, 22.155], [2.863, 1.412, 19.128], [0.776, 5.013, 17.044], [10.237, 2.606, 18.037], [0.232, 4.258, 13.291], [8.21, 8.566, 11.467], [1.918, 2.092, 16.708], [3.876, 1.255, 15.178], [9.583, 7.404, 19.822], [1.876, 1.824, 14.923], [5.469, 2.567, 13.432], [3.734, 1.095, 17.089], [0.105, 8.374, 12.396], [0.889, 7.76, 17.3], [10.275, 3.682, 16.531], [4.199, 7.667, 16.738], [7.234, 0.639, 15.187], [5.659, 8.143, 15.884], [8.839, 6.553, 17.605], [2.356, 2.438, 10.249], [6.96, 6.877, 15.337], [2.454, 10.085, 17.172], [8.664, 6.483, 15.802], [0.483, 9.027, 16.016], [2.969, 9.484, 13.54]]}, "structure_after_r2SCAN": {"cell_angstrom": [10.5, 10.5, 29.0], "elements": "O O O Si O Si O Si O O O Si Si O Si O Si O O Si O O O Si Si O O O Si Si O Si O Si O Si O Si O Si O O Si O Si O O O O Si O O O O O O O O O O Si O Si O Si O O O O O Si O Hf Hf O Hf O O O O O O Hf O Hf Hf O Hf O Hf O O O O O Hf Hf Hf O O Hf O Hf O O O O Hf Hf O O O Hf O O O Hf O O Hf O O O Hf O O O O O O Hf O Hf O O O Hf O O Hf O O Hf O O O Tb O O O O Ti O Ti O O Ti O O Ti O O O O Ti Ti Tb", "tags": "11101001101000111110100100000011100101010110010010110101001111001000111022211212212212111122111211121212112121212212112221222121211121221212122111111111111111111111111", "positions_angstrom": [[2.623, 5.881, 10.088], [0.227, 2.636, 15.055], [4.443, 0.586, 9.9], [3.048, 6.274, 8.554], [5.768, 6.109, 10.07], [3.704, 4.766, 6.089], [3.866, 1.414, 7.6], [3.051, 1.002, 10.642], [10.181, 6.541, 14.125], [5.513, 8.206, 5.475], [4.676, 4.634, 15.297], [8.765, 9.824, 6.407], [5.03, 0.634, 8.416], [2.208, 0.648, 5.651], [0.758, 7.367, 13.292], [6.226, 8.67, 9.873], [5.655, 7.396, 9.067], [9.35, 5.026, 12.115], [8.456, 1.461, 9.932], [8.962, 6.721, 6.598], [3.329, 5.98, 17.964], [8.94, 5.704, 7.878], [10.147, 10.12, 5.563], [2.877, 6.49, 11.573], [7.987, 1.631, 8.394], [7.657, 6.452, 5.628], [0.04, 3.918, 9.035], [5.44, 9.821, 7.525], [5.764, 9.775, 5.918], [8.961, 4.293, 8.675], [3.282, 0.86, 12.207], [6.707, 8.814, 11.438], [0.399, 1.414, 8.864], [3.611, 1.467, 5.999], [2.461, 5.691, 5.486], [3.098, 5.551, 19.584], [8.666, 0.412, 7.597], [9.108, 1.675, 11.377], [1.766, 6.825, 7.733], [0.772, 10.359, 9.124], [6.324, 6.992, 7.672], [8.033, 4.315, 9.998], [5.744, 6.076, 11.672], [6.371, 1.542, 8.467], [6.106, 6.777, 6.066], [9.434, 0.254, 12.063], [8.414, 3.063, 7.745], [5.112, 5.533, 5.663], [2.004, 10.351, 10.152], [1.471, 6.856, 6.124], [6.049, 7.538, 12.246], [10.124, 9.477, 9.842], [4.819, 0.511, 5.323], [4.209, 5.566, 12.188], [8.879, 8.308, 7.003], [6.67, 4.889, 12.207], [3.632, 4.993, 7.71], [3.628, 3.132, 5.677], [3.229, 8.0, 11.798], [10.542, 2.483, 11.261], [9.659, 9.285, 11.382], [6.385, 10.229, 12.084], [1.202, 9.896, 6.069], [1.726, 8.403, 5.59], [8.075, 4.257, 11.633], [1.096, 9.805, 7.674], [4.09, 7.516, 8.753], [7.354, 10.024, 5.59], [8.157, 2.697, 12.191], [1.594, 6.11, 12.545], [0.786, 2.672, 9.801], [10.402, 6.494, 5.857], [4.486, 9.409, 22.898], [9.743, 9.404, 22.91], [5.633, 0.656, 23.332], [3.043, 8.263, 17.946], [1.764, 4.598, 19.619], [0.707, 2.404, 21.513], [5.206, 9.384, 14.351], [5.958, 5.908, 21.513], [5.629, 4.159, 23.327], [7.126, 7.687, 19.698], [4.482, 5.905, 22.897], [8.489, 2.404, 21.327], [4.29, 3.875, 13.6], [1.824, 0.656, 21.795], [7.371, 3.998, 19.711], [8.468, 0.055, 16.549], [1.716, 8.117, 14.332], [7.979, 5.945, 19.006], [0.71, 9.406, 21.515], [8.484, 5.908, 21.326], [1.387, 9.521, 18.953], [8.412, 1.917, 17.44], [4.983, 2.811, 17.547], [1.819, 7.655, 21.791], [4.878, 4.824, 17.267], [1.403, 0.912, 18.143], [6.981, 8.922, 16.799], [3.193, 0.661, 23.271], [9.966, 9.326, 19.612], [0.386, 7.65, 23.325], [0.578, 6.104, 18.295], [5.629, 7.656, 23.328], [6.529, 5.672, 17.669], [4.579, 8.654, 19.036], [8.447, 0.656, 23.288], [4.847, 2.351, 19.504], [4.484, 2.405, 22.9], [9.498, 8.752, 15.454], [3.232, 5.902, 21.308], [2.385, 3.349, 13.681], [1.82, 4.154, 21.793], [3.238, 9.417, 21.31], [10.536, 0.113, 16.772], [5.964, 9.409, 21.518], [9.069, 2.606, 19.162], [4.382, 4.421, 19.516], [3.189, 4.157, 23.266], [9.741, 2.402, 22.91], [0.704, 5.903, 21.51], [8.436, 9.873, 18.506], [8.444, 7.656, 23.283], [7.074, 4.156, 21.809], [0.386, 4.153, 23.328], [5.541, 0.256, 17.333], [3.236, 2.404, 21.309], [9.015, 4.639, 15.356], [3.19, 7.658, 23.26], [10.335, 0.899, 19.677], [6.333, 9.454, 18.803], [9.595, 4.591, 18.639], [9.738, 5.902, 22.909], [6.344, 0.818, 19.751], [8.443, 4.155, 23.283], [8.493, 9.414, 21.327], [5.979, 0.747, 13.791], [0.39, 0.653, 23.33], [2.155, 7.104, 19.587], [7.078, 0.657, 21.812], [1.492, 0.128, 14.495], [5.963, 2.406, 21.519], [7.074, 7.657, 21.81], [3.31, 1.299, 18.894], [0.865, 4.939, 16.571], [10.812, 2.629, 18.018], [0.18, 4.387, 13.621], [8.286, 8.475, 11.422], [2.337, 2.073, 16.563], [4.106, 1.257, 14.903], [9.919, 7.316, 19.459], [1.966, 1.838, 14.834], [5.567, 2.564, 13.124], [4.098, 1.049, 16.789], [0.256, 8.43, 12.194], [1.14, 7.74, 16.998], [10.183, 3.644, 16.547], [4.386, 7.647, 16.368], [7.542, 0.691, 14.896], [5.878, 8.15, 15.587], [9.074, 6.587, 17.256], [2.382, 2.479, 10.159], [7.104, 6.88, 14.946], [2.83, 10.06, 16.897], [8.774, 6.517, 15.492], [0.698, 9.112, 15.791], [3.188, 9.544, 13.414]]}, "notes_on_the_results": {"known_limit": "Where our DFT code holds a lanthanide's 4f shell in the core, it uses pslibrary's PAW files with an added f projector. That projector was set by agreement with VASP, so a repeat in VASP isn't wholly independent. "}, "run_times": ["melt and quench of 2 cells with the learned potential PET-MAD, 64 runs (167 atoms): 2,082 to 5,155 s each on 4 vCPUs (AMD EPYC, Intel Xeon).", "r²SCAN relaxation in our DFT code, 128 runs (167 atoms): 120 to 1,335 s each on 16 vCPUs (AMD EPYC, Intel Xeon).", "HSE06 single point in our DFT code, 4 runs (167 atoms): 457 to 1,070 s each on 16 vCPUs (AMD EPYC, Intel Xeon)."]}